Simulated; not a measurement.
{"formula": "C12H6Li2O4", "space_group": "P2_1/c", "property": "point defect", "of": {"defect": "H vacancy", "site": ["H", "4e", 0.497, 0.0545, 0.1673]}, "method": {"name": "HSE06 supercell at one k-point, with the atoms held where r²SCAN+rVV10 left them after a search in PBEsol, and corrected for its size", "program": "VASP 6.6.1, with our DFT code for the band gap and the permittivities, and pydefect 0.10.1 for the correction"}, "notes": ["Only the nearest neighbours are listed, so longer bonds may be left out.", "The remaining notes are on the crystal's structure and ground state.", "The gap in r²SCAN+rVV10 is typically 20 to 30% too narrow, by our tests."], "caution": "Some of these results are doubtful; see the notes after them.", "structure": {"cell": {"a": 10.192, "b": 5.347, "c": 8.355, "beta": 100.76}, "sites": [["Li", "4e", 0.014, 0.1144, 0.147], ["H", "4e", 0.2732, 0.1774, 0.208], ["H", "4e", 0.2979, 0.6449, 0.4416], ["H", "4e", 0.497, 0.0545, 0.1673], ["C", "4e", 0.1401, 0.611, 0.1127], ["C", "4e", 0.2713, 0.5258, 0.0759], ["C", "4e", 0.3281, 0.2032, 0.6391], ["C", "4e", 0.3415, 0.6792, 0.9892], ["C", "4e", 0.4533, 0.2288, 0.1177], ["C", "4e", 0.4711, 0.6146, 0.9668], ["O", "4e", 0.0776, 0.0351, 0.6913], ["O", "4e", 0.1005, 0.6716, 0.5683]], "relaxed_in": "r²SCAN+rVV10", "starting_structure": "a measured one from the Crystallography Open Database"}, "values": {"host_band_gap_eV": 3.26, "stable_charges": [1, 0, -1], "transition_levels": [{"charges": "+1/0", "above_valence_band_eV": 0.65, "below_conduction_band_eV": 2.62}, {"charges": "0/-1", "above_valence_band_eV": 2.85, "below_conduction_band_eV": 0.41}]}, "ground_state": {"method": "r²SCAN+rVV10", "program": "our DFT code", "energy_above_hull_meV_per_atom": 140, "magnetic_order": "none"}, "notes_on_the_results": {"notes": ["Charges from +3 to −1 were calculated, in a supercell of 96 atoms whose images lie 9.9 Å apart. There, at one mean-value k-point, away from Γ, VASP relaxed twelve defect structures with PBEsol, and then, with r²SCAN+rVV10, the best at each charge that the defect held. A relaxation stops, often at its first step in the second functional, once it is predicted to gain under 4 meV more in the first or 8 meV in the second, and that gain is counted. One that runs out of steps may have up to 50 meV left. The size correction (after Kumagai and Oba) uses a static permittivity of 3.3 to 5.7 by axis. Of three sites it is on the one that is lowest at a charge of +1, by 1.33 and 1.34 eV in PBEsol. Its other charges were started only there, and on another site its levels may differ.", "VASP then ran HSE06 on three of the defect's structures and on the perfect cell, with the atoms held. Those are the states that were stable in r²SCAN or might become so, and the hybrid hasn't tested any other charge. The valence-band top is the perfect cell's highest level, moved by r²SCAN's step from its k-point to the true top, and the gap of 3.3 eV is HSE06's by our DFT code.", "As the Fermi level rises through the gap, the defect's charge goes from +1 to 0, then −1. (+1/0) lies 0.65 eV above the valence-band top and 2.62 eV below the conduction-band bottom. (0/−1) lies 2.85 eV above the valence-band top and 0.41 eV below the conduction-band bottom.", "Counting from the valence-band top, the study from r²SCAN+rVV10's energies, in the same gap, has (+1/0) at 0.59 eV; (0/−1) at 2.77 eV. Not all of that study's levels are settled.", "At a charge of +1, one H atom nearby moves 1.8 Å, to lie between two empty sites, and then has 1 C at 1.09 Å, while 2 other H atoms move 1.0 to 1.2 Å towards the site, and two C have formed a bond of 1.61 Å. At a charge of 0, with one unpaired electron and 46% of the atoms' spin on two C, one H atom nearby moves 1.8 Å, to lie between two empty sites, and then has 1 C at 1.09 Å, while 2 other H atoms move 0.9 to 1.1 Å towards the site, and two C have formed a bond of 1.58 Å. At a charge of −1, one H atom nearby moves 1.8 Å, to lie between two empty sites, and then has 1 C at 1.08 Å, while one other H atom moves 0.9 Å towards the site, and two C have formed a bond of 1.58 Å.", "HSE06 often makes so wide a gap too narrow, by a few tenths of an eV or, in the widest, by over 2 eV, so levels may lie further from one edge or both than is given, and one just inside the true gap may be missed.", "The remaining notes are on the crystal's structure and ground state.", "Its volume ends 5% smaller than in the measured structure from which it began."], "on_the_method": {"known_error": "This sort of defect wasn't checked systematically, but donors' levels deeper than 0.1 eV were 0.3 eV from measured ones on average, and anion vacancies' 0.5 eV."}}, "run_times": {"this_property": ["Our DFT code, r²SCAN single point, 2 runs (48 atoms): 7 s (24 k-points) and 11 s (96 k-points) on 16 vCPUs (AMD EPYC).", "Our DFT code, r²SCAN single point with band energies, 3 runs (48 atoms, 24 k-points): from 14 s (bands at 48 k-points) to 15 s (bands at 74 k-points) on 16 vCPUs (AMD EPYC), summing to 43 s.", "Our DFT code, HSE06 single point with band energies (48 atoms, 30 k-points, bands at 3 k-points): 6.1 min on 16 vCPUs (Intel Xeon).", "Our DFT code, r²SCAN single point with band energies (48 atoms, 50 k-points, bands at 4 k-points): 14 s on 16 vCPUs (Intel Xeon).", "Our DFT code, r²SCAN DFPT Γ-point phonons, permittivity and Born charges with their ground state (48 atoms, 36 k-points, further k-points of its own for the field's response): 3.9 min on 16 vCPUs (Intel Xeon).", "pydefect, finite-size charge corrections, 13 runs: 2 to 4 s each on 4 vCPUs (AMD EPYC), summing to 38 s.", "Its runs, timed or not, include those on the perfect crystal, and the semilocal search for the defect's structures."]}}